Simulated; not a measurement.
{"formula": "Sc6RuBi2", "space_group": "P-62m", "property": "electric field gradients and quadrupole couplings", "method": {"name": "r²SCAN", "program": "dft", "known_error": "In our tests on 74 crystals, none a known magnet or with a U, 83 quadrupole couplings lay typically 10% from the measured ones, but small ones can be far off, and in four salts with nearly degenerate d orbitals Fe's Mössbauer splittings were mostly 1.6 to 3 times too large."}, "notes": ["The gradients are for atoms at rest. Vzz is the tensor's principal value of largest size. A coupling is the size of eQVzz/h, for the isotope's tabulated quadrupole moment Q (Stone, IAEA, INDC(NDS)-0833, 2021, and for Bi arXiv:2503.19488). A site's number counts its element's sites in the structure's order. The gradients are calculated with harder PAW data than usual, which can change the gradients at elements other than Bi by about a tenth.", "Spin–orbit coupling is left out, which can move the gradients at and beside Bi. In our tests it moved some heavy elements' by next to nothing, and Bi's in Bi₂Se₃ by over half."], "caution": "Some of these results are doubtful; see the notes after them.", "structure": {"cell": {"a": 7.77, "c": 3.992}, "sites": [["Sc", "3f", 0.3858, 0, 0], ["Sc", "3g", 0.7682, 0, 0.5], ["Ru", "1a", 0, 0, 0], ["Bi", "2d", "1/3", "2/3", 0.5]], "relaxed_in": "r²SCAN", "starting_structure": "a calculated one from the Open Quantum Materials Database"}, "values": {"sites": {"Sc1": {"Vzz_1e21_V_per_m2": -2.69, "asymmetry": 0.41, "isotope": "45Sc", "quadrupole_coupling_size_MHz": 14.3, "highest_NQR_line_MHz": 3.02}, "Sc2": {"Vzz_1e21_V_per_m2": 2.22, "asymmetry": 0.59, "isotope": "45Sc", "quadrupole_coupling_size_MHz": 11.8, "highest_NQR_line_MHz": 2.44}, "Ru": {"Vzz_1e21_V_per_m2": 8.69, "asymmetry": 0.09, "isotope": "101Ru", "quadrupole_coupling_size_MHz": 96.7, "highest_NQR_line_MHz": 29.0}, "Bi": {"Vzz_1e21_V_per_m2": -1.53, "asymmetry": 0.35, "Vzz_axis": "along c", "isotope": "209Bi", "quadrupole_coupling_size_MHz": 15.6, "highest_NQR_line_MHz": 2.58}}}, "ground_state": {"method": "r²SCAN", "program": "dft", "energy_above_hull_meV_per_atom": 3, "magnetic_order": "ferrimagnetic", "kind_of_order_is_decided_in_this_method": false}, "notes_on_the_results": {"notes": ["At Sc1, Sc2 and Ru, a coarser mesh of k-points may change the gradient by up to a quarter, or by 0.04 × 10²¹ V/m² where it is small.", "The gradients are those of the magnetic state, whose order, uneven filling of the orbitals or slight distortion can give a site a gradient or an asymmetry that the structure's symmetry forbids. Where it makes a site's atoms differ, the largest is given. Vzz runs from −2.69 to −2.50 at Sc1 and from +1.97 to +2.22 at Sc2. An NQR line leaves out the hyperfine field of that order, which would split it.", "The remaining notes are on the crystal's structure and ground state.", "The magnetic order is undecided, since the lowest states are too close to rank with confidence. DFT often gives a metal weak moments that the real one lacks, so this one's may not be real."]}, "run_times": {"this_property": ["r²SCAN single point with electric field gradients, 2 runs (9 atoms, spin-polarised, 800 eV cutoff): 4.2 min (1,024 k-points) and 7.2 min (2,541 k-points) on 16 vCPUs (AMD EPYC).", "r²SCAN single point (9 atoms, 624 k-points, spin-polarised): 3.2 min on 16 vCPUs (AMD EPYC).", "Together these used 3.9 vCPU-hours."]}}